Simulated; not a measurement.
{"formula": "Zr4TaRu5", "space_group": "P4/mmm", "property": "electric field gradients and quadrupole couplings", "method": {"name": "r²SCAN", "program": "dft", "known_error": "In our tests on 74 crystals, 83 quadrupole couplings of various elements lay typically 10% from the measured ones, and within 25% four times in five, though small ones can be far off."}, "notes": ["The gradients are for atoms at rest. Vzz is the tensor's principal value of largest size. A coupling is the size of eQVzz/h, for the isotope's tabulated quadrupole moment Q (Stone, IAEA, INDC(NDS)-0833, 2021). A site's number counts its element's sites in the structure's order.", "Spin–orbit coupling is left out, which can move the gradients at and beside Ta. In our tests it moved some heavy elements' by next to nothing, and Bi's in Bi₂Se₃ by over half."], "caution": "Some of these results are doubtful; see the notes after them.", "values": {"sites": {"Zr1": {"Vzz_1e21_V_per_m2": 0.05, "asymmetry": 0.0, "isotope": "91Zr", "quadrupole_coupling_size_MHz": 0.233, "highest_NQR_line_MHz": 0.07}, "Zr2": {"Vzz_1e21_V_per_m2": -0.33, "asymmetry": 0.0, "isotope": "91Zr", "quadrupole_coupling_size_MHz": 1.42, "highest_NQR_line_MHz": 0.427}, "Ta": {"Vzz_1e21_V_per_m2": -1.02, "asymmetry": 0.0, "isotope": "181Ta", "quadrupole_coupling_size_MHz": 77.9, "highest_NQR_line_MHz": 16.7}, "Ru1": {"Vzz_1e21_V_per_m2": 1.58, "asymmetry": 0.0, "Vzz_axis": "along c", "isotope": "101Ru", "quadrupole_coupling_size_MHz": 17.6, "highest_NQR_line_MHz": 5.28}, "Ru2": {"Vzz_1e21_V_per_m2": -3.0, "asymmetry": 0.0, "Vzz_axis": "along c (towards a neighbouring Ru)", "isotope": "101Ru", "quadrupole_coupling_size_MHz": 33.3, "highest_NQR_line_MHz": 10.0}, "Ru3": {"Vzz_1e21_V_per_m2": 2.01, "asymmetry": 0.0, "Vzz_axis": "along c", "isotope": "101Ru", "quadrupole_coupling_size_MHz": 22.4, "highest_NQR_line_MHz": 6.71}}}, "structure": {"cell": {"a": 3.236, "c": 16.208}, "sites": [["Zr", "2g", 0, 0, 0.1983], ["Zr", "2g", 0, 0, 0.3993], ["Ta", "1a", 0, 0, 0], ["Ru", "1d", 0.5, 0.5, 0.5], ["Ru", "2h", 0.5, 0.5, 0.0935], ["Ru", "2h", 0.5, 0.5, 0.2975]], "relaxed_in": "r²SCAN", "starting_structure": "a calculated one from the Alexandria database"}, "ground_state": {"method": "r²SCAN", "program": "dft", "energy_above_hull_meV_per_atom": 19, "magnetic_order": "none"}, "notes_on_the_results": {"notes": ["At Ru1, a coarser mesh of k-points changes the gradient by 9%.", "By Löwdin's projections, Ru1's d orbitals hold 7.43 electrons, and dxy + dx²−y² − (dxz + dyz)/2 − dz² is 0.00, with z along the axis of Vzz; Ru2's d orbitals hold 7.39 electrons, and dxy + dx²−y² − (dxz + dyz)/2 − dz² is −0.02, with z along the axis of Vzz; Ru3's d orbitals hold 7.43 electrons, and dxy + dx²−y² − (dxz + dyz)/2 − dz² is 0.00, with z along the axis of Vzz. These counts move charge from anions to cations, so they compare only between sites with like neighbours, and to about 0.03 electron. A positive imbalance makes Vzz more positive, but uneven p orbitals, which aren't counted, often outweigh it.", "At Zr1, Zr2 and Ta, a coarser mesh of k-points may change the gradient by up to a quarter, or by 0.04 × 10²¹ V/m² where it is small."]}, "run_times": {"this_property": ["r²SCAN single point with electric field gradients, 2 runs (10 atoms): 12 s (2,352 k-points) and 12 s (1,176 k-points) on 16 vCPUs (AMD EPYC).", "r²SCAN single point (10 atoms, 484 k-points): 23 s on 4 vCPUs (AMD EPYC).", "Together these used 7.9 vCPU-minutes."]}}